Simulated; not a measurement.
{"formula": "Li6CoBr6Cl2", "space_group": "R-3m", "property": "Bader charges", "method": {"name": "r²SCAN+U (U = 2.3 eV on Co), with Bader's analysis of the density", "program": "our DFT code", "known_error": "In our tests on over 100 crystals, our DFT code's and VASP's mean charges of an element differed by 0.01 e in the median, and by about 0.3 e at most, in perchlorates, where our DFT code's match a calculation with all the electrons."}, "notes": ["A Bader charge is not an oxidation state: in a salt it's usually smaller, and in an alloy it also counts how the atoms share the space.", "Our own script averages the atoms' charges, and gives any maximum of the density on a bond between two like atoms of a non-metal or metalloid to those atoms.", "The remaining notes are on the crystal's structure and ground state.", "In our tests on five chlorides and bromides, the gap in r²SCAN with a U was up to 1.5 eV too narrow.", "r²SCAN+U can choose the wrong magnetic order, or give one to a crystal that really has none.", "With a U, an order of the d orbitals can distort a crystal far more than it really does."], "values": {"mean_charges_e": {"Li": 0.91, "Co": 1.14, "Br": -0.8, "Cl": -0.93}, "mean_basin_volumes_Å3": {"Li": 3.8, "Co": 11.5, "Br": 35.1, "Cl": 32.6}}, "structure": {"cell": {"a": 7.609, "c": 18.573}, "sites": [["Li", "9d", 0.5, 0, 0.5], ["Li", "9e", 0.5, 0, 0], ["Co", "3a", 0, 0, 0], ["Br", "18h", 0.1621, 0.8379, 0.0806], ["Cl", "6c", 0, 0, 0.2496]], "relaxed_in": "r²SCAN+U (U = 2.3 eV on Co)", "starting_structure": "a calculated one, made by putting other elements into a structure from the Materials Project or the Crystallography Open Database and relaxing it with the learned potential PET-OMat"}, "ground_state": {"method": "r²SCAN+U", "program": "our DFT code", "energy_above_hull_meV_per_atom": 15, "magnetic_order": "antiferromagnetic"}, "notes_on_the_results": {"notes": ["The remaining notes are on the crystal's structure and ground state.", "The crystal's structure is within 0.1 Å of space group Fm-3m.", "The crystal's relaxation began in space group Fm-3m with 15 atoms in the primitive cell, and didn't keep that symmetry."]}, "run_times": {"this_property": ["Our DFT code, r²SCAN+U single point with Bader charges (30 atoms, 64 k-points, spin-polarised): 44 s on 16 vCPUs (Intel Xeon)."]}}